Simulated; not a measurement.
{"formula": "Ca4Al6WO16", "space_group": "I-43m", "property": "the elastic constants, and the bulk, shear and Young's moduli", "method": {"name": "small strains, starting from the crystal as relaxed in optB86b-vdW", "program": "VASP 6.6.1", "run_in": "optB86b-vdW", "as_run": ["VASP strained the relaxed crystal, in optB86b-vdW."], "in_general": "The cell is strained slightly along each independent direction, its atoms are relaxed, and the elastic constants are read from the stresses, in the ground state's own method and magnetic order. The moduli are Hill's means for a dense polycrystal at 0 K. They say how a perfect crystal gives at first, and nothing of when it yields or breaks. Our DFT code, VASP or ABINIT gives the forces and stresses, and our own scripts fit the constants to them. Outside our DFT code they also relax the atoms, and they correct VASP's stress for its cutoff."}, "notes": ["VASP strained the relaxed crystal, in optB86b-vdW."], "caution": "Some of these results are doubtful; see the notes after them.", "values": {"bulk_modulus_in_GPa": null, "shear_modulus_in_GPa": null, "Young's_modulus_in_GPa": null}, "structure": {"cell": {"a": 9.386}, "sites": [["Ca", "8c", 0.2509, 0.2509, 0.2509], ["Al", "12d", 0.25, 0.5, 0], ["W", "2a", 0, 0, 0], ["O", "8c", 0.11, 0.11, 0.11], ["O", "24g", 0.153, 0.153, 0.5469]], "relaxed_in": "optB86b-vdW", "starting_structure": "a calculated one from the Materials Project"}, "notes_on_the_results": {"notes": ["Stiffness: no reliable result. Two cells with opposite strains lie on average 0.04 meV per atom lower than they would if their stress were linear in the strain, so the stresses give no reliable elastic constants. That happens where the atoms are about to shift off their places, and any strain of that kind tips them.", "A linear fit to the stresses all the same gives, in GPa, C₁₁ = 108, C₁₂ = 73.2, C₄₄ = 51.9 (atoms relaxed under strains of about 1%). Hill's mean of those gives a bulk modulus of 84.7 GPa and a shear modulus of 33.4 GPa. These numbers may be far off, and don't count as results."]}, "run_times": {"this_calculation": ["The learned potential PET-OMat, finite-difference Hessian to precondition DFT's relaxation, 3 runs (27 atoms): 9 to 12 s each on 4 vCPUs (AMD EPYC), summing to 33 s.", "VASP, optB86b-vdW relaxation in a fixed cell for the elastic constants, 3 runs (27 atoms, 4×4×4 k-mesh): from 2.7 min (2 steps) to 9.2 min (4 steps) on 32 vCPUs (AMD EPYC), summing to 21 min.", "Together these used 11 vCPU-hours."]}}